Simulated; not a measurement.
{"formula": "MgZrAl", "space_group": "P-62m", "property": "plasma frequency and Fermi velocity", "method": {"name": "r²SCAN", "program": "The DFT code and BoltzTraP2 26.3.1", "known_error": "In our tests on 28 metals, its plasma frequencies missed the measured ones by 13% in the median and were mostly too high, most of all in the magnets Fe and FeSn, at 1.7 and 2.6 times the measured."}, "notes": ["BoltzTraP2 interpolated the bands from 132 irreducible k-points. The sums over the Fermi surface are at 300 K, without spin–orbit coupling. The plasma frequency is Drude's, unscreened. All electrons are taken to have one mean free path λ, which isn't calculated. Correlations that make electrons heavier are left out."], "values": {"plasma_frequency_eV": 2.47, "rms_fermi_velocity_1e5_m_per_s": 2.66, "resistivity_times_mean_free_path_1e-16_ohm_m2": 27.2, "lowest_plasma_frequency_eV": 1.22, "highest_plasma_frequency_eV": 3.92, "resistivity_times_mean_free_path_along_best_axis_1e-16_ohm_m2": 11.5, "resistivity_times_mean_free_path_along_worst_axis_1e-16_ohm_m2": 86.2}, "structure": {"cell": {"a": 7.896, "c": 3.313}, "sites": [["Mg", "3f", 0.286, 0, 0], ["Zr", "3g", 0.6196, 0, 0.5], ["Al", "1b", 0, 0, 0.5], ["Al", "2c", "1/3", "2/3", 0]], "relaxed_in": "r²SCAN", "starting_structure": "a calculated one from the Alexandria database"}, "ground_state": {"method": "r²SCAN", "program": "dft", "energy_above_hull_meV_per_atom": 113, "magnetic_order": "none"}, "notes_on_the_results": {"notes": ["The plasma frequency is 1.22 eV in the ab plane and 3.92 along c, with a root mean square of 2.47. On their own k-mesh, these sums have 0.66 states per eV and atom at the Fermi level.", "The resistivity times λ is 86.2 × 10⁻¹⁶ Ω m² in the ab plane and 11.5 along c, with a harmonic mean of 27.2."]}, "run_times": {"this_property": ["r²SCAN single point with band energies (9 atoms, 300 k-points, bands at 56 k-points): 15 s on 4 vCPUs (Intel Xeon).", "r²SCAN single point with band energies, 2 runs (9 atoms, 300 k-points): 8 s (bands at 132 k-points) and 13 s (bands at 320 k-points) on 16 vCPUs (AMD EPYC).", "BoltzTraP2, band interpolation and Boltzmann transport, 2 runs (9 atoms, 8 bands): 4 s (56 irreducible k-points) and 4 s (132 irreducible k-points) on 4 vCPUs (Intel Xeon).", "Together these used 7.1 vCPU-minutes."]}}